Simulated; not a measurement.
{"formula": "Cs2SnI6", "space_group": "Fm-3m", "property": "the electronic and static permittivities, Born charges and optical vibrations at Γ", "method": {"name": "the dielectric response, starting from the crystal as relaxed in r²SCANh", "program": "our DFT code", "as_run": ["Our DFT code calculated the response to a field and the vibrations at Γ by perturbation theory in r²SCANh, for the relaxed crystal. The force constants come from a coarser k-mesh than usual, and are corrected by the change that r²SCAN shows between the two."], "in_general": "Perturbation theory gives the electronic permittivity and, except in most magnets, the Born charges. Where it can't take the ground state's functional, another stands in. Harmonic vibrations give the ions' part. Against measurements, r²SCAN's electronic permittivity was typically 5% off (HSE06's 2%), at worst 31% high or 66% low, and the top frequency 3%. Across 120 crystals, r²SCAN's static permittivity was typically 4% off below 20, and 21% above. Our DFT code gives the electrons' response and force constants. A repeat uses VASP. Our own scripts take slopes where runs give only forces or Berry phases, impose symmetry and sum rules, find the modes, and apply Gonze and Lee's formulas."}, "notes": ["Our DFT code calculated the response to a field and the vibrations at Γ by perturbation theory in r²SCANh, for the relaxed crystal. The force constants come from a coarser k-mesh than usual, and are corrected by the change that r²SCAN shows between the two."], "caution": "Some of these results are doubtful; see the notes after them.", "structure": {"cell": {"a": 11.825}, "sites": [["Cs", "8c", 0.25, 0.25, 0.25], ["Sn", "4a", 0, 0, 0], ["I", "24e", 0.2429, 0, 0]], "relaxed_in": "r²SCANh", "starting_structure": "a measured one from the Crystallography Open Database"}, "values": {"electronic_permittivity": null, "static_permittivity": null, "refractive_index": null, "birefringence": null, "lowest_optical_vibration_at_Γ_in_cm⁻¹": null, "highest_vibration_at_Γ_without_the_longitudinal_shift_in_cm⁻¹": null, "highest_vibration_at_Γ_with_the_longitudinal_shift_in_cm⁻¹": null}, "notes_on_the_results": {"notes": ["This tool's values are printed only as calculated, and are too unsure to count as results. The response to a field didn't converge with the k-points of our usual mesh, and no finer one was run.", "Electronic permittivity ε∞, with the ions held: 3.84. Well below the gap and above the vibrations, the mean gives a refractive index of 1.959.", "Born charges in e, as means over directions: Cs +1.34, Sn +3.62, I −1.05 (principal values −1.78, −0.69 and −0.69).", "Static permittivity, with the ions free and the cell held: 7.34. Of the 3.51 that the ions add to the mean, 2.64 comes from the vibration at 38 cm⁻¹ (kinetic energy 76% Cs and 19% I) and 0.74 from that at 162 cm⁻¹ (70% Sn and 30% I). The polar vibrations' mean frequency, weighted by what each adds and taken over inverse squares, is 43 cm⁻¹.", "Optical vibrations at Γ, without the longitudinal shift, in cm⁻¹: 14 (×3), 35 (×3), 38* (×3), 51 (×3), 74 (×3), 83* (×3), 94 (×2), 127, 162* (×3). Those marked * are infrared-active. The lowest one's kinetic energy is 100% I, and the highest one's 70% Sn and 30% I. With the field that a long polar wave brings, the highest frequency in any direction is 178 cm⁻¹.", "The lowest frequency is too near zero to tell whether the crystal would distort, since for such a vibration a real one under 20 cm⁻¹ can't be told from an imaginary one."], "on_the_method": {"caveats": ["This tool's values are printed only as calculated, and are too unsure to count as results.", "The lowest frequency is too near zero to tell whether the crystal would distort, since for such a vibration a real one under 20 cm⁻¹ can't be told from an imaginary one."]}}, "run_times": {"this_calculation": ["Our DFT code, r²SCANh DFPT Γ-point phonons with their ground state (9 atoms, 3×3×3 k-mesh): 5.0 min on 32 vCPUs (AMD EPYC).", "Our DFT code, r²SCAN DFPT Γ-point phonons with their ground state, 2 runs (9 atoms): 19 s (3×3×3 k-mesh) and 79 s (5×5×5 k-mesh) on 16 vCPUs (Intel Xeon).", "Our DFT code, r²SCANh single point (9 atoms, 3×3×3 k-mesh): 23 s on 16 vCPUs (Intel Xeon).", "Our DFT code, r²SCANh DFPT permittivity and Born charges with their ground state (9 atoms, 3×3×3 k-mesh): 77 s on 32 vCPUs (Intel Xeon).", "Together these used 3.9 vCPU-hours."]}}